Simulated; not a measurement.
{"material": "amorphous SiO₂/largely crystalline HfO₂ with an oxide layer of 75% Dy and 25% Nb", "family": "dipole layers between amorphous silica and largely crystalline hafnia", "design": {"dopant": "Dy", "codopant": "Nb", "share": 25}, "added_cations_1e14_per_cm2": {"Dy": 5.44, "Nb": 1.81}, "method": "Learned potentials made this structure. NEP89 quenched the two films, and PET-MAD relaxed them, and then, with every mass set to 25 u, melted the middle of the stack at 5000 K, held it at 3200 K for 4.5 ps, cooled it to 1400 K in 9 ps and then to 100 K, and relaxed it. r²SCAN in our DFT code at 500 eV (PAW, Γ point, dipole correction) then relaxed it for up to 12 steps, towards 0.12 eV/Å. Atoms tagged 0 stayed where the potentials put them, and those tagged 2 moved as one body. The undoped stacks' and crystalline oxides' values were calculated beforehand in our DFT code, with the same PAW files. A threshold shift is the vacuum step of a blank, which is the same stack with a layer of HfO₂, less this stack's. The learned potential is poor for open 4f shells, so it melted Y in place of Dy, and only the DFT relaxation tells the two apart. There Dy is trivalent, with its 4f electrons held in the core, so their levels are left out of the gap.", "check_against_measurements": "This method missed its check: for six elements, differences between mean shifts were 0.32 V off, where 0.25 was allowed and predicting no change gives 0.44. That supports a large change's direction, and not its size. The other quantities are unchecked. Measured with Dy alone, in other stacks: about −0.25 V from a 1 nm cap, of which an unknown share reached the interface (Van Elshocht et al., Journal of Vacuum Science and Technology B 27, 209, 2009). No measured shift was compared for Nb.", "limits": "There is no silicon channel, gate metal or fixed charge, and the layer was put at the interface by hand. The potentials have no explicit long-range electrostatics. PET-MAD's energies favour large dipoles more than r²SCAN's do, so it probably exaggerates differences between layers. The slab's free faces can set its gap. The melt's height is fixed by an assumed volume for each oxide, which the added thickness mostly repeats.", "note": "This is one small glass. Its step scatters from glass to glass by 0.6 to 1.2 V, depending on the layer, so only the mean of many is a prediction. A state's shares are as our DFT code divides it among the atoms, and another division would give other shares.", "caution": "Some of these results are doubtful; see the notes after them.", "zero_of_the_shifts": "The blank only adds HfO₂ to HfO₂, which should shift nothing, yet its vacuum step lies 0.26 ± 0.05 V from that of the stack with no layer, for an unknown cause. So the zero of these shifts is unsure by about that much, and those from the blank were mostly more negative than the measured ones.", "threshold_shift_of_all_cells_V": {"mean": -0.32, "standard_error": 0.066, "cells": 128, "mean_from_the_stack_with_no_layer": -0.056}, "r2SCAN": {"vacuum_step_hafnia_less_silica_eV": -0.8, "slab_gap_eV": 3.549, "highest_filled_state_shares": {"O": 0.95, "Si": 0.0, "Hf": 0.04, "Dy": 0.01, "Nb": 0.01}, "lowest_empty_state_shares": {"O": 0.36, "Si": 0.01, "Hf": 0.02, "Dy": 0.02, "Nb": 0.59}, "threshold_shift_V": -0.628, "largest_force_left_eV_per_angstrom": 0.118, "dopants": {"Dy": {"effective_coordination_number": 5.02, "oxygen_bond_angstrom": 2.245, "share_of_its_oxygens_on_Si": 0.42, "share_of_its_oxygens_on_Hf": 0.69}, "Nb": {"effective_coordination_number": 4.14, "oxygen_bond_angstrom": 1.896, "share_of_its_oxygens_on_Si": 0.22, "share_of_its_oxygens_on_Hf": 0.67}}, "Si_O_Si_bridges": 41, "oxygens_on_one_Si": 14, "O_O_bonds": 0}, "structure_from_the_learned_potentials": {"cell_angstrom": [10.5, 10.5, 29.0], "elements": "O Si Si Si O O O Si O O O Si Si O Si O Si Si Si O Si O O Si O O O Si Si O O O O O Si O O Si O O Si O O O O Si O O Si O O O O Si O Si O O O Si Si O O Si O O O O O O O O O O O O O O O Hf O O O Hf O O O Hf O O Hf O Hf O O O O Hf O O O Hf O O Hf O O Hf Hf Hf O O O Hf O Hf O O O O O Hf Hf Hf Hf O O O Hf Hf O O Hf O O O Hf Hf Hf O Hf O O O O O Dy O O O O Dy O Dy Dy Dy O O O Dy Nb O O O Nb O", "tags": "0011110000011011100100011010011000111010011111001101010011111000110111101221211111121212122121112112222112212112212122121212211112221222112122211111111111111111111111", "positions_angstrom": [[3.377, 3.662, 5.677], [4.443, 4.417, 6.661], [7.376, 6.836, 8.674], [3.795, 3.368, 12.028], [8.569, 0.382, 17.158], [2.014, 8.507, 11.872], [4.053, 10.207, 8.126], [3.452, 9.07, 7.123], [10.32, 10.194, 5.491], [0.429, 7.787, 6.774], [9.6, 4.135, 6.989], [5.808, 1.584, 13.831], [4.861, 0.155, 9.443], [0.727, 4.237, 5.034], [8.128, 4.297, 10.021], [4.883, 1.769, 9.455], [1.125, 7.342, 11.138], [1.226, 7.245, 8.123], [0.24, 4.218, 8.107], [4.146, 6.947, 13.207], [5.361, 7.169, 6.606], [0.87, 9.965, 7.946], [9.397, 2.346, 5.0], [7.622, 9.679, 12.853], [0.808, 1.509, 9.59], [4.699, 8.564, 6.219], [9.661, 4.071, 9.392], [9.644, 3.925, 5.402], [10.428, 0.563, 8.621], [4.059, 9.993, 10.687], [9.108, 0.036, 9.418], [4.219, 6.012, 6.539], [7.773, 5.666, 7.633], [6.551, 6.678, 5.614], [1.184, 1.796, 11.159], [6.796, 3.609, 9.299], [10.395, 2.206, 11.97], [0.819, 9.331, 6.446], [9.065, 10.037, 13.43], [2.749, 7.837, 7.961], [1.814, 3.294, 5.88], [8.195, 8.206, 8.887], [2.466, 2.799, 11.3], [1.737, 0.408, 11.723], [8.25, 4.144, 11.614], [2.934, 9.868, 11.872], [6.019, 4.172, 6.269], [0.948, 5.666, 8.219], [7.862, 9.557, 9.738], [6.419, 10.177, 9.358], [9.992, 1.498, 7.368], [10.201, 7.24, 11.908], [1.41, 1.772, 5.47], [5.142, 3.365, 9.39], [2.364, 9.515, 5.995], [7.235, 5.285, 6.124], [0.654, 2.138, 17.969], [4.692, 3.998, 10.813], [0.797, 7.729, 9.608], [2.776, 6.008, 12.983], [9.89, 4.966, 15.322], [4.112, 3.984, 8.186], [5.928, 7.349, 8.134], [10.37, 1.303, 5.786], [7.66, 5.975, 10.052], [6.535, 5.69, 13.645], [1.483, 3.366, 7.478], [7.748, 9.121, 11.311], [3.693, 10.06, 13.252], [2.114, 6.074, 11.455], [2.071, 10.228, 16.977], [8.346, 4.826, 5.007], [0.026, 9.87, 18.579], [3.42, 5.396, 22.182], [10.418, 0.144, 22.179], [3.03, 6.802, 18.191], [6.918, 7.923, 21.992], [1.697, 1.572, 20.371], [6.925, 8.403, 13.63], [3.308, 7.922, 19.888], [5.135, 6.999, 20.301], [2.657, 1.905, 15.416], [1.692, 9.197, 20.281], [10.419, 3.922, 23.568], [6.931, 5.807, 18.69], [8.668, 2.628, 23.939], [6.324, 0.39, 18.983], [1.669, 1.258, 22.462], [10.347, 1.385, 15.468], [5.168, 7.88, 23.948], [3.42, 3.92, 23.565], [4.938, 4.093, 19.747], [5.171, 1.257, 22.462], [10.312, 6.976, 18.282], [3.853, 9.528, 18.999], [9.084, 4.094, 19.721], [3.418, 2.669, 21.978], [1.1, 2.789, 16.132], [3.655, 1.662, 18.61], [1.673, 5.068, 23.999], [3.419, 0.142, 22.176], [8.669, 6.514, 22.479], [1.668, 2.628, 23.933], [8.731, 6.693, 20.446], [1.387, 5.633, 18.466], [8.669, 10.324, 23.996], [10.42, 5.398, 22.186], [7.089, 7.597, 19.874], [10.418, 9.177, 23.575], [10.498, 10.16, 16.522], [1.544, 6.716, 20.304], [5.169, 2.626, 23.934], [10.412, 2.673, 21.981], [6.67, 4.481, 15.201], [5.17, 5.067, 23.998], [10.389, 8.234, 19.907], [10.41, 7.924, 21.993], [8.666, 7.881, 23.954], [8.545, 9.179, 20.247], [6.918, 2.671, 21.979], [8.434, 4.78, 16.127], [8.668, 1.261, 22.465], [7.127, 4.042, 19.729], [5.171, 6.509, 22.476], [6.92, 3.92, 23.567], [8.83, 1.341, 20.213], [5.27, 3.845, 16.385], [6.0, 6.468, 16.016], [2.193, 0.135, 18.913], [3.419, 9.176, 23.571], [6.921, 5.396, 22.184], [1.67, 10.323, 23.993], [10.378, 2.663, 19.807], [5.168, 10.323, 23.994], [1.666, 7.881, 23.946], [8.671, 5.069, 24.0], [3.111, 10.447, 15.148], [3.14, 3.195, 19.731], [6.919, 9.175, 23.574], [2.856, 4.226, 17.926], [1.669, 6.51, 22.476], [6.92, 0.143, 22.179], [3.417, 7.921, 21.991], [7.447, 8.5, 18.128], [4.46, 8.709, 15.42], [9.45, 6.214, 14.391], [5.468, 1.732, 17.364], [0.52, 4.949, 16.542], [6.712, 0.531, 12.93], [5.201, 0.95, 15.193], [10.346, 3.651, 14.536], [4.772, 5.443, 17.855], [1.3, 9.771, 14.711], [8.248, 6.16, 12.374], [9.229, 1.849, 13.625], [8.479, 7.032, 16.986], [1.332, 4.16, 19.901], [9.702, 8.466, 15.909], [3.375, 4.498, 13.106], [0.257, 8.097, 13.961], [5.41, 7.503, 14.472], [7.006, 2.668, 14.277], [4.726, 2.303, 12.851], [7.016, 2.872, 18.273], [8.084, 0.032, 18.897], [1.736, 6.487, 14.077]]}, "structure_after_r2SCAN": {"cell_angstrom": [10.5, 10.5, 29.0], "elements": "O Si Si Si O O O Si O O O Si Si O Si O Si Si Si O Si O O Si O O O Si Si O O O O O Si O O Si O O Si O O O O Si O O Si O O O O Si O Si O O O Si Si O O Si O O O O O O O O O O O O O O O Hf O O O Hf O O O Hf O O Hf O Hf O O O O Hf O O O Hf O O Hf O O Hf Hf Hf O O O Hf O Hf O O O O O Hf Hf Hf Hf O O O Hf Hf O O Hf O O O Hf Hf Hf O Hf O O O O O Dy O O O O Dy O Dy Dy Dy O O O Dy Nb O O O Nb O", "tags": "0011110000011011100100011010011000111010011111001101010011111000110111101221211111121212122121112112222112212112212122121212211112221222112122211111111111111111111111", "positions_angstrom": [[3.377, 3.662, 5.677], [4.443, 4.417, 6.661], [7.378, 6.842, 8.662], [3.749, 3.412, 11.988], [8.484, 0.502, 16.942], [2.009, 8.528, 11.82], [4.053, 10.207, 8.126], [3.452, 9.07, 7.123], [10.32, 10.194, 5.491], [0.429, 7.787, 6.774], [9.6, 4.135, 6.989], [5.755, 1.618, 13.75], [4.88, 0.162, 9.428], [0.727, 4.237, 5.034], [8.13, 4.312, 10.032], [4.885, 1.777, 9.469], [1.095, 7.372, 11.11], [1.226, 7.245, 8.123], [0.24, 4.218, 8.107], [4.076, 6.98, 13.158], [5.361, 7.169, 6.606], [0.87, 9.965, 7.946], [9.397, 2.346, 5.0], [7.582, 9.732, 12.799], [0.796, 1.548, 9.55], [4.699, 8.564, 6.219], [9.653, 4.082, 9.389], [9.644, 3.925, 5.402], [10.428, 0.563, 8.621], [4.122, 9.956, 10.67], [9.114, 0.036, 9.416], [4.219, 6.012, 6.539], [7.773, 5.666, 7.633], [6.551, 6.678, 5.614], [1.192, 1.819, 11.111], [6.794, 3.619, 9.319], [10.401, 2.196, 11.925], [0.819, 9.331, 6.446], [9.022, 10.123, 13.358], [2.749, 7.837, 7.961], [1.814, 3.294, 5.88], [8.204, 8.213, 8.845], [2.432, 2.866, 11.231], [1.802, 0.436, 11.612], [8.256, 4.198, 11.629], [2.958, 9.867, 11.82], [6.019, 4.172, 6.269], [0.948, 5.666, 8.219], [7.863, 9.558, 9.703], [6.438, 10.198, 9.301], [9.992, 1.498, 7.368], [10.168, 7.3, 11.87], [1.41, 1.772, 5.47], [5.139, 3.375, 9.397], [2.364, 9.515, 5.995], [7.235, 5.285, 6.124], [0.603, 2.226, 17.812], [4.674, 4.045, 10.796], [0.766, 7.75, 9.582], [2.72, 6.034, 12.948], [9.81, 5.032, 15.214], [4.112, 3.984, 8.186], [5.928, 7.349, 8.134], [10.37, 1.303, 5.786], [7.656, 5.991, 10.04], [6.472, 5.752, 13.556], [1.483, 3.366, 7.478], [7.724, 9.125, 11.27], [3.695, 10.051, 13.208], [2.058, 6.089, 11.421], [1.986, 10.254, 16.866], [8.346, 4.826, 5.007], [-0.121, 10.002, 18.432], [3.328, 5.521, 22.007], [10.327, 0.27, 22.004], [2.944, 6.915, 18.03], [6.827, 8.048, 21.817], [1.605, 1.694, 20.209], [6.883, 8.464, 13.579], [3.222, 8.042, 19.717], [5.04, 7.109, 20.113], [2.625, 1.959, 15.338], [1.594, 9.31, 20.099], [10.328, 4.047, 23.393], [6.853, 5.914, 18.539], [8.576, 2.753, 23.764], [6.276, 0.509, 18.809], [1.577, 1.384, 22.287], [10.328, 1.504, 15.32], [5.077, 8.006, 23.772], [3.328, 4.045, 23.39], [4.87, 4.18, 19.573], [5.079, 1.383, 22.287], [10.237, 7.099, 18.122], [3.797, 9.663, 18.879], [9.014, 4.229, 19.517], [3.326, 2.794, 21.803], [1.075, 2.901, 15.998], [3.571, 1.77, 18.481], [1.581, 5.193, 23.824], [3.327, 0.268, 22.001], [8.577, 6.639, 22.304], [1.577, 2.753, 23.757], [8.644, 6.821, 20.266], [1.303, 5.755, 18.331], [8.578, 10.45, 23.821], [10.328, 5.523, 22.011], [7.0, 7.713, 19.698], [10.326, 9.303, 23.399], [10.409, 10.278, 16.377], [1.457, 6.834, 20.14], [5.078, 2.752, 23.759], [10.32, 2.798, 21.806], [6.577, 4.537, 15.107], [5.078, 5.192, 23.822], [10.281, 8.358, 19.745], [10.318, 8.05, 21.818], [8.575, 8.007, 23.779], [8.44, 9.307, 20.093], [6.826, 2.796, 21.804], [8.357, 4.811, 16.002], [8.577, 1.386, 22.289], [7.058, 4.126, 19.54], [5.08, 6.635, 22.3], [6.829, 4.045, 23.392], [8.742, 1.472, 20.027], [5.143, 3.936, 16.254], [5.934, 6.522, 15.913], [2.121, 0.253, 18.776], [3.328, 9.301, 23.396], [6.83, 5.521, 22.009], [1.579, 10.448, 23.818], [10.29, 2.789, 19.642], [5.076, 10.448, 23.818], [1.575, 8.007, 23.771], [8.579, 5.194, 23.825], [3.056, 10.491, 15.086], [3.05, 3.31, 19.579], [6.828, 9.301, 23.398], [2.769, 4.335, 17.779], [1.578, 6.636, 22.301], [6.828, 0.268, 22.004], [3.325, 8.046, 21.815], [7.413, 8.6, 17.951], [4.403, 8.742, 15.384], [9.358, 6.323, 14.345], [5.361, 1.851, 17.235], [0.43, 5.031, 16.432], [6.651, 0.571, 12.835], [5.159, 0.985, 15.111], [10.3, 3.765, 14.38], [4.685, 5.554, 17.731], [1.248, 9.886, 14.573], [8.193, 6.251, 12.336], [9.156, 1.947, 13.543], [8.433, 7.101, 16.831], [1.247, 4.277, 19.752], [9.639, 8.572, 15.784], [3.319, 4.522, 13.082], [0.226, 8.169, 13.898], [5.349, 7.569, 14.402], [6.925, 2.727, 14.179], [4.647, 2.305, 12.781], [6.96, 3.0, 18.058], [8.029, 0.136, 18.698], [1.669, 6.51, 14.035]]}, "notes_on_the_results": {"known_limit": "Where our DFT code holds a lanthanide's 4f shell in the core, it uses pslibrary's PAW files with an added f projector. That projector was set by agreement with VASP, so a repeat in VASP isn't wholly independent. "}, "run_times": ["melt and quench of 2 cells with the learned potential PET-MAD, 64 runs (166 atoms): 2,020 to 5,031 s each on 4 vCPUs (AMD EPYC, Intel Xeon).", "r²SCAN relaxation in our DFT code, 128 runs (166 atoms): 117 to 952 s each on 16 vCPUs (AMD EPYC, Intel Xeon).", "HSE06 single point in our DFT code, 4 runs (166 atoms): 514 to 1,185 s each on 16 vCPUs (AMD EPYC, Intel Xeon)."]}